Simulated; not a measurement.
{"formula": "LiSrBO3", "space_group": "P2_1/c", "property": "relaxed structure and ground state", "method": {"name": "rVV10", "program": "VASP 6.6.1", "in_general": "The crystal is relaxed with density functional theory in VASP, a plane-wave PAW code, using rVV10, a nonlocal van der Waals functional, with spin. DFT starts from a learned potential's guess (PET-MAD or PET-OMat) where that lies near the starting structure, and from the starting structure too where the guess goes far. A few collinear magnetic orders are tried wherever a moment survives, and the relaxation keeps the starting symmetry unless such an order lowers it. All this is at 0 K, for perfectly ordered crystals, without zero-point energy, spin–orbit coupling or a Hubbard U. VASP gives the energies, forces and stresses, and our own optimiser moves the atoms and the cell, with the stress corrected for the finite cutoff."}, "values": {"volume_Å3_per_atom": 11.95, "density_g_per_cm3": 3.55, "formation_energy_eV_per_atom": -2.819, "band_gap_eV": 4.22, "least_direct_gap_eV": 4.46, "magnetic_order": "none"}, "structure": {"cell": {"a": 6.534, "b": 6.723, "c": 7.768, "beta": 122.81}, "sites": [["Li", "4e", 0.0925, 0.0931, 0.1935], ["Sr", "4e", 0.3333, 0.6228, 0.1324], ["B", "4e", 0.2375, 0.1332, 0.9266], ["O", "4e", 0.0607, 0.1089, 0.7176], ["O", "4e", 0.2569, 0.5101, 0.5636], ["O", "4e", 0.3872, 0.2013, 0.4929]], "relaxed_in": "rVV10", "starting_structure": "a measured one from the Crystallography Open Database", "before_relaxation": {"space_group": "P2_1/c", "cell": {"a": 6.48, "b": 6.68, "c": 7.702, "beta": 123.11}, "sites": [["Li", "4e", 0.0928, 0.0914, 0.193], ["Sr", "4e", 0.3344, 0.6238, 0.1324], ["B", "4e", 0.2384, 0.1326, 0.927], ["O", "4e", 0.0618, 0.1105, 0.7178], ["O", "4e", 0.2596, 0.5103, 0.5633], ["O", "4e", 0.3867, 0.2007, 0.494]]}}, "measured": ["Measured at an unlisted temperature: a = 6.480 Å, b = 6.680 Å, c = 7.702 Å and β = 123.11° (Cheng et al., Chemistry of Materials 13, 1841, 2001; COD 4001744). The relaxed volume is 2.7% larger. In the measured cell, the relaxed fractional coordinates put every atom within 0.02 Å of its measured place."], "notes_on_the_results": {"notes": ["Relaxed LiSrBO₃: space group P2_1/c, 24 atoms in the primitive cell, 11.95 Å³ per atom, 3.55 g/cm³", "Neighbours: Li has 5 O at 1.96 to 2.19 Å. Sr has 7 O at 2.52 to 2.73 Å. B has 3 O (1 at 1.38, 1 at 1.39 and 1 at 1.40 Å). O1 has 1 B at 1.40 Å, 2 Li at 2.02 and 2.03 Å and 2 Sr at 2.54 and 2.70 Å. O2 has 1 B at 1.39 Å, 2 Li at 1.96 and 2.14 Å and 2 Sr at 2.52 and 2.59 Å. O3 has 1 B at 1.38 Å, 1 Li at 2.19 Å and 3 Sr (1 at 2.54, 1 at 2.55 and 1 at 2.73 Å). The shortest Li–B distance is 2.38 Å, Li–Li 2.85 Å, Sr–B 3.03 Å, Li–Sr 3.19 Å and Sr–Sr 3.88 Å.", "Formation energy: −2.819 eV per atom, from bcc Li (space group Im-3m), fcc Sr (space group Fm-3m), α-rhombohedral B (space group R-3m) and O₂ molecules.", "Magnetism: no moments survive from a start with parallel spins.", "Band gap (rVV10): 4.22 eV, indirect, from the zone-boundary point k = (0.5, 0, 0) to Γ. The least direct gap is 4.46 eV, at a point near k = (0.02, 0, 0.06). Here k is in the reciprocal axes of the conventional cell."]}, "run_times": {"this_calculation": ["The learned potential PET-MAD, first guess at the structure, which DFT may not use (24 atoms): 10 s on 4 vCPUs (Intel Xeon).", "VASP, rVV10 single point, 2 runs (24 atoms): 1.7 min (72 k-points) and 2.3 min (3×3×3 k-mesh, spin-polarised, light settings) on 32 vCPUs (AMD EPYC).", "The learned potential PET-OMat, finite-difference Hessian to precondition DFT's relaxation (24 atoms): 11 s on 4 vCPUs (AMD EPYC).", "VASP, rVV10 relaxation (24 atoms, 3×3×3 k-mesh, 4 steps): 5.3 min on 32 vCPUs (AMD EPYC).", "VASP, rVV10 single point with band energies (24 atoms, 36 k-points, bands at 130 k-points): 3.0 min on 32 vCPUs (AMD EPYC).", "Together these used 6.6 vCPU-hours."]}}